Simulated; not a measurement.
{"formula": "BN", "space_group": "Fmm2", "property": "second-order optical susceptibility", "method": {"name": "r²SCAN perturbation theory to third order, for the electrons at low frequency with the ions held, on the structure from r²SCAN+rVV10", "program": "The DFT code, with our own scripts for the figures over directions", "known_error": "In our tests on 17 crystals with gaps over 1.5 eV in r²SCAN, a main entry was typically 15% from the one measured with infrared light and at worst 3 times it, in NaNO₂, and small entries were far rougher."}, "notes": ["The response has local fields but no excitons, and keeps r²SCAN's own gap, which is about 4.4 eV on its k-mesh, though a mesh can miss the band edges.", "d is half of χ⁽²⁾, in Voigt's notation with x, y and z along a, b and c. Symmetry, and Kleinman's at low frequency, gives the entries that aren't listed, and all change sign in the inverted crystal.", "A powder's d is Kurtz and Perry's root mean square over orientations, which ignores phase matching. The largest d is a size, without its sign.", "Miller's ratio is the powder's d over the cube of the mean linear susceptibility.", "The remaining notes are on the crystal's structure and ground state.", "The gap in r²SCAN+rVV10 is typically 20 to 30% too narrow, by our tests."], "caution": "The crystal's structure or ground state is in some doubt; see the notes after the results.", "values": {"powder_d_pm_per_V": 9.99, "largest_d_with_pump_and_harmonic_polarised_alike_pm_per_V": 14.6, "light_polarised_for_that_d": "along c", "d_pm_per_V": {"d33": 14.6, "d31": -14.3, "d32": -1.74}, "refractive_indices_for_light_polarised": {"along a": 2.11, "along b": 1.617, "along c": 2.117}, "miller_ratio_pm_per_V": 0.431}, "measured": ["Measured on BN (hexagonal layered (hBN), P63/mmc): refractive index 2.75 (single crystal, at 250 nm, in the basal plane, imaging spectroscopic ellipsometry).", "Measured on BN (phase not stated): refractive index 2.05 (along c, at 540-3540 GHz).", "Measured on BN (hexagonal (h-BN), P63/mmc): refractive index 2.1 (in the basal plane).", "Measured on BN (P63/mmc): refractive index 1.5364 (single crystal, at 589 nm, along c, imaging spectroscopic ellipsometry)."], "structure": {"cell": {"a": 2.502, "b": 6.586, "c": 4.327}, "sites": [["B", "4a", 0, 0, 0], ["N", "4a", 0, 0, 0.3335]], "relaxed_in": "r²SCAN+rVV10", "starting_structure": "a calculated one from the Materials Project"}, "ground_state": {"method": "r²SCAN+rVV10", "program": "dft", "energy_above_hull_meV_per_atom": 0, "magnetic_order": "none"}, "notes_on_the_results": {"notes": ["The remaining notes are on the crystal's structure and ground state.", "In a separate calculation of its elastic constants at 0 K, a strain lowered the structure's energy, so it came out mechanically unstable. These values are for it undistorted."]}, "run_times": {"this_property": ["r²SCAN DFPT Raman tensors and χ⁽²⁾ with their ground state (2 atoms, 7×7×7 k-mesh, 16×16×16 k-mesh for the field's response in a reduced basis): 1.8 min on 16 vCPUs (AMD EPYC)."]}}